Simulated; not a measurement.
{"formula": "C14H12N4O4", "space_group": "P-1", "property": "electric field gradients and quadrupole couplings", "method": {"name": "r²SCAN+rVV10", "program": "dft", "known_error": "In our tests on 74 crystals, 83 quadrupole couplings of various elements lay typically 10% from the measured ones, and within 25% four times in five, though small ones can be far off."}, "notes": ["The gradients are for atoms at rest. Vzz is the tensor's principal value of largest size. A coupling is the size of eQVzz/h, for the isotope's tabulated quadrupole moment Q (Stone, IAEA, INDC(NDS)-0833, 2021). A site's number counts its element's sites in the structure's order.", "Our tests had no ²H, and no ¹⁴N in a molecule. Where water or a CH₃, NH₃ or NH₄ group turns, a measured coupling is an average, and can be far smaller."], "caution": "Some of these results are doubtful; see the notes after them.", "values": {"sites": {"C1": {"Vzz_1e21_V_per_m2": 2.23, "asymmetry": 0.53}, "C2": {"Vzz_1e21_V_per_m2": -1.41, "asymmetry": 0.76}, "C3": {"Vzz_1e21_V_per_m2": 2.78, "asymmetry": 0.48}, "C4": {"Vzz_1e21_V_per_m2": -3.68, "asymmetry": 0.1}, "C5": {"Vzz_1e21_V_per_m2": 1.36, "asymmetry": 0.06}, "C6": {"Vzz_1e21_V_per_m2": 4.63, "asymmetry": 0.58}, "C7": {"Vzz_1e21_V_per_m2": -2.69, "asymmetry": 0.67}, "C8": {"Vzz_1e21_V_per_m2": 4.31, "asymmetry": 0.05}, "C9": {"Vzz_1e21_V_per_m2": -3.07, "asymmetry": 0.59}, "C10": {"Vzz_1e21_V_per_m2": -1.21, "asymmetry": 0.91}, "C11": {"Vzz_1e21_V_per_m2": -2.27, "asymmetry": 0.49}, "C12": {"Vzz_1e21_V_per_m2": -2.82, "asymmetry": 0.4}, "C13": {"Vzz_1e21_V_per_m2": -3.56, "asymmetry": 0.06}, "C14": {"Vzz_1e21_V_per_m2": 4.19, "asymmetry": 0.03}, "H1": {"Vzz_1e21_V_per_m2": 2.71, "asymmetry": 0.07, "isotope": "2H", "quadrupole_coupling_size_MHz": 0.187, "highest_NQR_line_MHz": 0.143}, "H2": {"Vzz_1e21_V_per_m2": 2.47, "asymmetry": 0.09, "isotope": "2H", "quadrupole_coupling_size_MHz": 0.17, "highest_NQR_line_MHz": 0.132}, "H3": {"Vzz_1e21_V_per_m2": 2.68, "asymmetry": 0.1, "isotope": "2H", "quadrupole_coupling_size_MHz": 0.185, "highest_NQR_line_MHz": 0.144}, "H4": {"Vzz_1e21_V_per_m2": 2.53, "asymmetry": 0.06, "isotope": "2H", "quadrupole_coupling_size_MHz": 0.174, "highest_NQR_line_MHz": 0.133}, "H5": {"Vzz_1e21_V_per_m2": 2.96, "asymmetry": 0.05, "isotope": "2H", "quadrupole_coupling_size_MHz": 0.204, "highest_NQR_line_MHz": 0.156}, "H6": {"Vzz_1e21_V_per_m2": 2.64, "asymmetry": 0.1, "isotope": "2H", "quadrupole_coupling_size_MHz": 0.182, "highest_NQR_line_MHz": 0.141}, "H7": {"Vzz_1e21_V_per_m2": 2.68, "asymmetry": 0.08, "isotope": "2H", "quadrupole_coupling_size_MHz": 0.185, "highest_NQR_line_MHz": 0.142}, "H8": {"Vzz_1e21_V_per_m2": 2.84, "asymmetry": 0.15, "isotope": "2H", "quadrupole_coupling_size_MHz": 0.196, "highest_NQR_line_MHz": 0.155}, "H9": {"Vzz_1e21_V_per_m2": 2.25, "asymmetry": 0.14, "isotope": "2H", "quadrupole_coupling_size_MHz": 0.156, "highest_NQR_line_MHz": 0.122}, "H10": {"Vzz_1e21_V_per_m2": 2.78, "asymmetry": 0.11, "isotope": "2H", "quadrupole_coupling_size_MHz": 0.192, "highest_NQR_line_MHz": 0.149}, "H11": {"Vzz_1e21_V_per_m2": 2.7, "asymmetry": 0.07, "isotope": "2H", "quadrupole_coupling_size_MHz": 0.187, "highest_NQR_line_MHz": 0.143}, "H12": {"Vzz_1e21_V_per_m2": 2.75, "asymmetry": 0.09, "isotope": "2H", "quadrupole_coupling_size_MHz": 0.19, "highest_NQR_line_MHz": 0.147}, "O1": {"Vzz_1e21_V_per_m2": -13.5, "asymmetry": 0.95, "isotope": "17O", "quadrupole_coupling_size_MHz": 8.35, "highest_NQR_line_MHz": 2.23}, "O2": {"Vzz_1e21_V_per_m2": 17.7, "asymmetry": 0.85, "isotope": "17O", "quadrupole_coupling_size_MHz": 11.0, "highest_NQR_line_MHz": 2.98}, "O3": {"Vzz_1e21_V_per_m2": 15.2, "asymmetry": 0.98, "isotope": "17O", "quadrupole_coupling_size_MHz": 9.41, "highest_NQR_line_MHz": 2.5}, "O4": {"Vzz_1e21_V_per_m2": 15.4, "asymmetry": 0.55, "isotope": "17O", "quadrupole_coupling_size_MHz": 9.51, "highest_NQR_line_MHz": 2.71}, "N1": {"Vzz_1e21_V_per_m2": -4.34, "asymmetry": 0.14, "Vzz_axis": "at 89° to its shortest bond (to C)", "isotope": "14N", "quadrupole_coupling_size_MHz": 2.14, "highest_NQR_line_MHz": 1.69}, "N2": {"Vzz_1e21_V_per_m2": -7.39, "asymmetry": 0.35, "Vzz_axis": "towards a neighbouring C", "isotope": "14N", "quadrupole_coupling_size_MHz": 3.65, "highest_NQR_line_MHz": 3.06}, "N3": {"Vzz_1e21_V_per_m2": -4.32, "asymmetry": 0.14, "Vzz_axis": "at 88° to its shortest bond (to C)", "isotope": "14N", "quadrupole_coupling_size_MHz": 2.14, "highest_NQR_line_MHz": 1.68}, "N4": {"Vzz_1e21_V_per_m2": -7.77, "asymmetry": 0.2, "Vzz_axis": "towards a neighbouring C", "isotope": "14N", "quadrupole_coupling_size_MHz": 3.84, "highest_NQR_line_MHz": 3.07}}}, "structure": {"cell": {"a": 7.803, "b": 8.444, "c": 10.63, "alpha": 94.93, "beta": 104.65, "gamma": 103.64}, "sites": [["C", "2i", 0.0177, 0.2577, 0.3581], ["C", "2i", 0.0292, 0.8251, 0.3154], ["C", "2i", 0.0435, 0.2791, 0.4973], ["C", "2i", 0.1226, 0.3723, 0.1804], ["C", "2i", 0.1371, 0.3832, 0.3155], ["C", "2i", 0.1471, 0.2813, 0.7707], ["C", "2i", 0.1746, 0.4095, 0.5847], ["C", "2i", 0.1683, 0.9686, 0.1571], ["C", "2i", 0.2331, 0.9524, 0.5045], ["C", "2i", 0.268, 0.5185, 0.4046], ["C", "2i", 0.2882, 0.5339, 0.5395], ["C", "2i", 0.2893, 0.0162, 0.4042], ["C", "2i", 0.3814, 0.6385, 0.3547], ["C", "2i", 0.4113, 0.7232, 0.9608], ["H", "2i", 0.0732, 0.0424, 0.124], ["H", "2i", 0.1389, 0.3181, 0.8693], ["H", "2i", 0.1289, 0.8525, 0.0903], ["H", "2i", 0.2555, 0.2175, 0.7757], ["H", "2i", 0.2915, 0.9797, 0.6092], ["H", "2i", 0.3079, 0.0366, 0.1628], ["H", "2i", 0.279, 0.6422, 0.9601], ["H", "2i", 0.2851, 0.8222, 0.811], ["H", "2i", 0.3983, 0.684, 0.7113], ["H", "2i", 0.4073, 0.1137, 0.4054], ["H", "2i", 0.4558, 0.8225, 0.0448], ["H", "2i", 0.4874, 0.348, 0.0286], ["O", "2i", 0.1022, 0.864, 0.7207], ["O", "2i", 0.1949, 0.4302, 0.7161], ["O", "2i", 0.4014, 0.7894, 0.8408], ["O", "2i", 0.4154, 0.6606, 0.6207], ["N", "2i", 0.0693, 0.8325, 0.4468], ["N", "2i", 0.1118, 0.363, 0.069], ["N", "2i", 0.1628, 0.9341, 0.2881], ["N", "2i", 0.4705, 0.735, 0.3098]], "relaxed_in": "r²SCAN+rVV10", "starting_structure": "a measured one from the Crystallography Open Database"}, "ground_state": {"method": "r²SCAN+rVV10", "program": "dft", "energy_above_hull_meV_per_atom": 306, "magnetic_order": "none"}, "notes_on_the_results": {"notes": ["By Löwdin's projections, N1's p orbital along the axis of Vzz holds 1.44 electrons, and the two across it 1.20 each on average; N2's p orbital along the axis of Vzz holds 1.48 electrons, and the two across it 1.13 each on average; N4's p orbital along the axis of Vzz holds 1.49 electrons, and the two across it 1.12 each on average. These counts move charge from anions to cations, so they compare only between sites with like neighbours, and to about 0.03 electron. In our tests such counts followed large changes of a gradient, but not always those of about 10%.", "Where the asymmetry is near 1, Vzz's sign and axis say little.", "The remaining notes are on the crystal's structure and ground state.", "In our tests on crystals of molecules, so narrow a gap in r²SCAN+rVV10 was typically 25 to 40% narrower than HSE06's, which may itself be too narrow."]}, "run_times": {"this_property": ["r²SCAN+rVV10 single point with electric field gradients (68 atoms, 72 k-points): 59 s on 16 vCPUs (Intel Xeon).", "r²SCAN+rVV10 single point (68 atoms, 72 k-points): 79 s on 16 vCPUs (Intel Xeon).", "Together these used 37 vCPU-minutes."]}}